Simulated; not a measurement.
{"formula": "NaH", "space_group": "Fm-3m", "property": "relaxed structure and ground state", "method": {"name": "r²SCAN", "program": "dft", "in_general": "The crystal is relaxed with density functional theory in a plane-wave PAW code, using r²SCAN, a meta-GGA functional, with spin. DFT starts from a learned potential's guess (PET-MAD or PET-OMat) where that lies near the starting structure, and from the starting structure too where the guess goes far. A few collinear magnetic orders are tried wherever a moment survives, and the relaxation keeps the starting symmetry unless such an order lowers it. All this is at 0 K, for perfectly ordered crystals, without zero-point energy, spin–orbit coupling, a Hubbard U or long-range dispersion forces."}, "values": {"volume_Å3_per_atom": 13.77, "density_g_per_cm3": 1.45, "formation_energy_eV_per_atom": -0.288, "cohesive_energy_eV_per_atom": 1.99, "band_gap_eV": 4.4, "least_direct_gap_eV": 5.27, "magnetic_order": "none"}, "structure": {"cell": {"a": 4.794}, "sites": [["Na", "4a", 0, 0, 0], ["H", "4b", 0.5, 0.5, 0.5]], "relaxed_in": "r²SCAN", "starting_structure": "a measured one from the Crystallography Open Database", "before_relaxation": {"space_group": "Fm-3m", "cell": {"a": 4.88}, "sites": [["Na", "4a", 0, 0, 0], ["H", "4b", 0.5, 0.5, 0.5]]}}, "measured": ["Measured at an unlisted temperature: a = 4.880 Å (Wyckoff, Crystal Structures, volume 1, 1963; COD 9008680). The relaxed volume is 5.2% smaller."], "notes_on_the_results": {"notes": ["Relaxed NaH: space group Fm-3m, 2 atoms in the primitive cell, 13.77 Å³ per atom, 1.45 g/cm³", "Neighbours: Na has 6 H at 2.40 Å [NaH₆ octahedron]. H has 6 Na at 2.40 Å. The shortest Na–Na distance is 3.39 Å.", "Formation energy: −0.288 eV per atom, from bcc Na (space group Im-3m) and H₂ molecules.", "Cohesive energy: 1.99 eV per atom, from free atoms. The elements' own are Na 1.08, H 2.34.", "Magnetism: no moments survive from a start with parallel spins.", "Band gap (r²SCAN): 4.40 eV, indirect, from W to L. The least direct gap is 5.27 eV, at L."]}, "run_times": {"this_calculation": ["r²SCAN single point, 2 runs (2 atoms): 1 s (7×7×7 k-mesh, spin-polarised) and 1 s (11×11×11 k-mesh) on 4 vCPUs (Intel Xeon).", "r²SCAN relaxation (2 atoms, 7×7×7 k-mesh, 3 steps): 1 s on 4 vCPUs (Intel Xeon).", "r²SCAN single point with band energies, 2 runs (2 atoms, 7×7×7 k-mesh): 1 s (bands at 74 k-points) and 1 s (bands at 6 k-points) on 4 vCPUs (Intel Xeon).", "Together these used 20 vCPU-seconds."]}}